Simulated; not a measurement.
{"formula": "C10H13NO4", "space_group": "P-1", "property": "spin–orbit splittings at the band edges", "method": {"name": "r²SCAN with spin–orbit coupling", "program": "dft", "known_error": "In our tests on 11 semiconductors with no atom heavier than tellurium, r²SCAN's split-off energies were typically 5% under the measured ones (in Carrier and Wei, arXiv:cond-mat/0403409), while its gaps are usually too narrow, and its spin splittings have had only one test against measurement (Sakano et al., arXiv:1205.3005)."}, "notes": ["The bands, and so the gap, were made self-consistent with spin–orbit coupling, with no atom moved.", "The crystal has an inversion, which with time reversal keeps every level twofold, so no band's spins are split.", "Coordinates of k are in the reciprocal axes of the conventional cell.", "The remaining notes are on the crystal's structure and ground state.", "In a crystal of molecules, the gap in r²SCAN+rVV10 was typically 35 to 45% narrower than by G₀W₀ in our tests."], "structure": {"cell": {"a": 5.78, "b": 6.262, "c": 13.714, "alpha": 86.83, "beta": 80.03, "gamma": 80.54}, "sites": [["C", "2i", -0.0115, 0.0604, 0.1467], ["C", "2i", -0.0062, 0.1023, 0.2525], ["C", "2i", 0.2156, 0.7521, 0.6969], ["C", "2i", 0.1846, 0.0123, 0.2939], ["C", "2i", 0.2116, 0.0569, 0.3969], ["C", "2i", 0.2413, 0.5502, 0.1798], ["C", "2i", 0.2376, 0.3245, 0.5072], ["C", "2i", 0.3343, 0.7641, 0.1468], ["C", "2i", 0.3795, 0.8589, 0.2401], ["C", "2i", 0.4376, 0.274, 0.9291], ["H", "2i", 0.0868, 0.5786, 0.2384], ["H", "2i", 0.083, 0.3, 0.562], ["H", "2i", 0.1469, 0.8771, 0.0293], ["H", "2i", 0.2177, 0.7494, 0.6177], ["H", "2i", 0.1876, 0.4838, 0.1167], ["H", "2i", 0.2244, 0.5874, 0.7286], ["H", "2i", 0.2558, 0.4948, 0.4992], ["H", "2i", 0.3755, 0.809, 0.7103], ["H", "2i", 0.3115, 0.4052, 0.9037], ["H", "2i", 0.3802, 0.4343, 0.2065], ["H", "2i", 0.3967, 0.2264, 0.5269], ["H", "2i", 0.3569, 0.1271, 0.9411], ["H", "2i", 0.4804, 0.3174, 0.999], ["O", "2i", 0.1628, 0.8278, 0.897], ["O", "2i", 0.2018, 0.2669, 0.4105], ["O", "2i", 0.244, 0.915, 0.459], ["O", "2i", 0.4341, 0.2003, 0.7289], ["N", "2i", 0.154, 0.9071, 0.1018]], "relaxed_in": "r²SCAN+rVV10", "starting_structure": "a measured one from the Crystallography Open Database"}, "values": {"r²SCAN_gap_without_the_coupling_eV": 2.46, "r²SCAN_gap_with_the_coupling_eV": 2.46, "valence_top_at": "Γ", "conduction_bottom_at": "zone-boundary point k = (0.5, 0.5, 0.5)", "valence_spin_splitting_meV": 0, "valence_spin_splitting_coefficient_α_eV_Å": 0, "conduction_spin_splitting_meV": 0, "conduction_spin_splitting_coefficient_α_eV_Å": 0}, "ground_state": {"method": "r²SCAN+rVV10", "program": "dft", "energy_above_hull_meV_per_atom": 187, "magnetic_order": "none"}, "notes_on_the_results": {"notes": ["Without the coupling, neither edge is a threefold level that lies clear of the other bands, so no split-off energy is given.", "The remaining notes are on the crystal's structure and ground state.", "Its volume ends 9% smaller than in the measured structure from which it began. The calculation leaves out thermal and zero-point expansion."]}, "run_times": {"this_property": ["r²SCAN single point, 2 runs (56 atoms): 10 s (24 k-points) and 24 s (96 k-points) on 16 vCPUs (Intel Xeon).", "r²SCAN single point with band energies, 2 runs (56 atoms, 24 k-points): 12 s (bands at 30 k-points) and 33 s (bands at 83 k-points) on 16 vCPUs.", "r²SCAN+SOC single point with band energies (56 atoms, 24 k-points, with a search for the band edges over many further k-points): 54 s on 16 vCPUs (Intel Xeon).", "Together these used 35 vCPU-minutes."]}}